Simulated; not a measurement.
{"material": "amorphous SiO₂/largely crystalline HfO₂ with an oxide layer of Zr, at 3.6×10¹⁴ cations/cm²", "family": "thinner and thicker dipole layers between amorphous silica and largely crystalline hafnia", "design": {"dopant": "Zr", "codopant": null, "share": 50, "cations": 4}, "added_cations_1e14_per_cm2": {"Zr": 3.63}, "method": "Learned potentials made this structure. NEP89 quenched the two films, and PET-MAD relaxed them, and then, with every mass set to 25 u, melted the middle of the stack at 5000 K, held it at 3200 K for 4.5 ps, cooled it to 1400 K in 9 ps and then to 100 K, and relaxed it. r²SCAN at 500 eV (PAW, Γ point, dipole correction) then relaxed it for up to 12 steps, towards 0.12 eV/Å. Atoms tagged 0 stayed where the potentials put them, and those tagged 2 moved as one body. The undoped stacks' and crystalline oxides' values were calculated beforehand in the DFT code, with the same PAW files. A threshold shift is the vacuum step of a blank, which is the same stack with a layer of HfO₂, less this stack's. The blank's layer has as many cations as this one. What HSE06 adds to the blank is taken from a blank with eight. No cell was tested for whether bonds still join the silica to the hafnia.", "check_against_measurements": "At this dose the method failed its check. With La, Al and Y, mean shifts from the blank were 0.165 V off, where predicting no shift gives 0.166, though the three came out in the measured order. From the stack with no layer, which wasn't the check's zero, they were 0.05 V off. The measured values were interpolated or scaled from other doses, and the other elements and quantities are unchecked at this one. No measured shift was compared for Zr.", "limits": "There is no silicon channel, gate metal or fixed charge, and the layer was put at the interface by hand. The potentials have no explicit long-range electrostatics. PET-MAD's energies favour large dipoles more than r²SCAN's do, so it probably exaggerates differences between layers. The slab's free faces can set its gap. The melt's height is fixed by an assumed volume for each oxide, which the added thickness mostly repeats.", "note": "This is one small glass. Its step scatters from glass to glass by 0.6 to 1.2 V, depending on the layer, so only the mean of many is a prediction. A state's shares are as the DFT code divides it among the atoms, and another division would give other shares.", "zero_of_the_shifts": "The blank only adds HfO₂ to HfO₂, which should shift nothing, yet its vacuum step lies 0.21 ± 0.05 V from that of the stack with no layer, for an unknown cause. So the zero of these shifts is unsure by about that much, and those from the blank were mostly more negative than the measured ones. This layer's mean shift is negative from the blank and positive from the stack with no layer, so the calculation doesn't show which way it moves a threshold.", "threshold_shift_of_all_cells_V": {"mean": -0.005, "standard_error": 0.066, "cells": 126, "mean_from_the_stack_with_no_layer": 0.207}, "r2SCAN": {"vacuum_step_hafnia_less_silica_eV": -2.034, "slab_gap_eV": 4.224, "highest_filled_state_shares": {"Si": 0.02, "O": 0.95, "Hf": 0.03, "Zr": 0.0}, "lowest_empty_state_shares": {"Si": 0.01, "O": 0.33, "Hf": 0.18, "Zr": 0.48}, "threshold_shift_V": -0.182, "largest_force_left_eV_per_angstrom": 0.12, "dopants": {"Zr": {"effective_coordination_number": 5.34, "oxygen_bond_angstrom": 2.091, "share_of_its_oxygens_on_Si": 0.38, "share_of_its_oxygens_on_Hf": 0.81}}, "Si_O_Si_bridges": 39, "oxygens_on_one_Si": 19, "O_O_bonds": 0}, "structure_from_the_learned_potentials": {"cell_angstrom": [10.5, 10.5, 28.0], "elements": "Si O Si Si Si O O Si O O Si O O O O O Si O Si O O O O Si O Si Si O O O O Si O O O Si Si Si O O O Si Si Si Si O Si O O O O O O Si O O Si O O O O O O O O O Si O O Si O O Hf Hf O O O O Hf O Hf O O O O O O O Hf O O O O Hf Hf O O O Hf Hf O O Hf Hf O O O Hf O O O O O O O Hf Hf O Hf O O O O O O O O Hf O Hf O Hf Hf O O Hf O Hf O Hf O Hf Hf O O Zr O O Zr O O O O Zr O Zr", "tags": "000101000001100001110101011000110100001110110110101011000011010011101011212221211122111211212222122122212211221122212211112211121211211221221111111111111111", "positions_angstrom": [[4.517, 4.554, 6.258], [3.075, 4.313, 6.951], [4.161, 9.939, 6.275], [5.571, 8.184, 11.561], [8.043, 7.101, 6.341], [4.248, 0.701, 10.328], [4.951, 3.144, 5.602], [3.866, 0.668, 8.756], [1.1, 3.578, 8.618], [8.564, 9.489, 8.707], [5.426, 1.963, 6.618], [9.4, 8.402, 10.747], [0.251, 1.702, 11.879], [9.339, 2.092, 8.346], [1.422, 2.11, 6.511], [8.844, 5.83, 5.744], [1.598, 0.598, 7.091], [7.891, 10.366, 11.423], [2.763, 8.379, 12.522], [5.966, 6.718, 12.122], [9.036, 8.365, 6.403], [6.752, 4.233, 11.833], [6.899, 2.22, 7.184], [10.169, 4.343, 16.924], [2.257, 0.732, 8.57], [5.692, 5.331, 11.292], [8.087, 9.247, 10.26], [7.51, 6.721, 7.838], [4.508, 1.939, 7.972], [8.569, 0.456, 6.449], [2.82, 5.828, 16.193], [2.117, 6.207, 14.711], [5.689, 4.797, 7.365], [3.931, 8.074, 11.399], [2.621, 10.382, 6.056], [6.006, 6.187, 8.137], [9.541, 4.578, 6.46], [8.461, 1.982, 6.965], [1.338, 8.17, 11.792], [5.773, 5.784, 9.714], [6.592, 8.494, 10.302], [9.264, 9.726, 7.239], [2.994, 4.051, 12.486], [3.696, 4.514, 16.892], [1.624, 3.633, 7.065], [10.086, 9.84, 12.955], [10.271, 8.436, 12.096], [5.227, 0.574, 5.804], [4.191, 4.754, 11.654], [0.638, 4.596, 6.2], [1.673, 3.899, 11.56], [5.017, 7.252, 7.416], [8.711, 1.436, 13.617], [10.243, 0.948, 13.221], [9.304, 4.631, 8.093], [4.519, 5.859, 5.267], [5.155, 7.275, 5.79], [0.322, 10.137, 7.284], [5.674, 9.438, 12.625], [2.825, 7.502, 13.933], [6.736, 7.377, 5.406], [3.551, 5.323, 18.449], [4.384, 8.617, 5.369], [4.37, 9.854, 7.915], [2.455, 4.938, 13.746], [9.751, 3.674, 10.518], [0.18, 3.33, 11.797], [8.979, 3.137, 5.943], [6.504, 0.247, 15.548], [10.008, 3.449, 8.978], [0.335, 5.363, 18.072], [9.858, 3.913, 13.043], [3.787, 2.881, 21.213], [2.097, 6.731, 18.44], [9.031, 1.47, 20.728], [3.79, 1.509, 22.687], [2.04, 3.999, 20.911], [3.789, 7.792, 19.038], [0.289, 2.885, 21.208], [7.951, 8.799, 14.738], [5.537, 1.301, 18.741], [3.933, 3.482, 15.492], [5.536, 1.471, 20.727], [3.785, 6.769, 22.658], [3.88, 2.503, 19.237], [9.089, 3.117, 17.341], [7.278, 7.892, 18.893], [2.042, 9.256, 20.899], [5.489, 6.706, 18.471], [9.678, 7.289, 13.011], [7.288, 4.33, 22.731], [0.325, 2.631, 19.106], [3.784, 4.327, 22.733], [0.291, 8.139, 21.179], [5.536, 5.477, 22.297], [9.036, 3.996, 20.916], [0.604, 6.557, 15.126], [3.794, 9.565, 22.717], [9.041, 0.215, 22.305], [7.124, 3.929, 17.248], [5.536, 3.997, 20.921], [0.29, 4.33, 22.726], [7.291, 8.136, 21.183], [2.068, 2.247, 15.509], [0.287, 6.769, 22.651], [5.533, 6.724, 20.705], [3.915, 0.12, 18.288], [5.398, 2.007, 15.17], [5.545, 9.254, 20.902], [2.04, 6.729, 20.701], [3.772, 0.692, 15.429], [2.925, 9.946, 12.912], [7.285, 1.511, 22.688], [0.292, 9.567, 22.717], [0.29, 1.51, 22.678], [8.948, 6.65, 18.485], [3.792, 8.137, 21.181], [7.285, 6.77, 22.66], [7.404, 10.352, 13.427], [5.714, 2.426, 17.136], [8.88, 5.395, 16.594], [7.26, 5.438, 18.614], [9.032, 6.726, 20.702], [7.294, 9.566, 22.722], [7.277, 2.669, 19.066], [9.187, 0.121, 16.935], [0.253, 0.11, 19.026], [2.039, 5.477, 22.29], [5.348, 5.111, 16.976], [7.285, 2.883, 21.214], [9.115, 8.02, 16.938], [7.908, 3.858, 13.412], [9.038, 5.477, 22.292], [2.559, 3.252, 17.343], [5.942, 1.414, 13.265], [5.543, 0.215, 22.306], [2.044, 1.473, 20.726], [7.412, 9.41, 16.771], [9.04, 9.254, 20.9], [2.043, 0.215, 22.303], [7.156, 0.129, 18.415], [2.079, 1.73, 18.656], [3.766, 9.555, 16.696], [7.862, 5.624, 14.154], [5.45, 8.379, 16.952], [0.289, 9.482, 17.49], [1.616, 0.734, 16.904], [0.594, 3.672, 15.814], [9.086, 6.97, 14.831], [0.822, 1.249, 14.36], [3.403, 2.522, 12.987], [0.273, 7.843, 18.97], [7.008, 3.314, 15.172], [9.084, 1.434, 18.587], [2.112, 8.431, 17.07], [4.247, 0.739, 12.283]]}, "structure_after_r2SCAN": {"cell_angstrom": [10.5, 10.5, 28.0], "elements": "Si O Si Si Si O O Si O O Si O O O O O Si O Si O O O O Si O Si Si O O O O Si O O O Si Si Si O O O Si Si Si Si O Si O O O O O O Si O O Si O O O O O O O O O Si O O Si O O Hf Hf O O O O Hf O Hf O O O O O O O Hf O O O O Hf Hf O O O Hf Hf O O Hf Hf O O O Hf O O O O O O O Hf Hf O Hf O O O O O O O O Hf O Hf O Hf Hf O O Hf O Hf O Hf O Hf Hf O O Zr O O Zr O O O O Zr O Zr", "tags": "000101000001100001110101011000110100001110110110101011000011010011101011212221211122111211212222122122212211221122212211112211121211211221221111111111111111", "positions_angstrom": [[4.517, 4.554, 6.258], [3.075, 4.313, 6.951], [4.161, 9.939, 6.275], [5.867, 8.078, 11.55], [8.043, 7.101, 6.341], [4.319, 0.692, 10.323], [4.951, 3.144, 5.602], [3.866, 0.668, 8.756], [1.1, 3.578, 8.618], [8.564, 9.489, 8.707], [5.426, 1.963, 6.618], [9.744, 8.28, 10.552], [0.522, 1.628, 11.691], [9.339, 2.092, 8.346], [1.422, 2.11, 6.511], [8.844, 5.83, 5.744], [1.598, 0.598, 7.091], [8.256, 10.2, 11.407], [3.112, 8.277, 12.194], [6.1, 6.599, 12.172], [9.036, 8.365, 6.403], [7.038, 4.237, 11.66], [6.899, 2.22, 7.184], [10.861, 4.356, 16.61], [2.257, 0.732, 8.57], [5.888, 5.277, 11.228], [8.372, 9.092, 10.242], [7.51, 6.721, 7.838], [4.508, 1.939, 7.972], [8.569, 0.456, 6.449], [3.488, 5.863, 15.865], [2.623, 6.176, 14.466], [5.689, 4.797, 7.365], [4.302, 8.069, 11.103], [2.621, 10.382, 6.056], [6.006, 6.187, 8.137], [9.541, 4.578, 6.46], [8.461, 1.982, 6.965], [1.758, 8.0, 11.378], [5.858, 5.818, 9.701], [6.946, 8.296, 10.361], [9.264, 9.726, 7.239], [3.21, 3.956, 12.292], [4.421, 4.55, 16.509], [1.624, 3.633, 7.065], [10.722, 9.686, 12.69], [10.735, 8.307, 11.817], [5.227, 0.574, 5.804], [4.44, 4.588, 11.504], [0.638, 4.596, 6.2], [1.907, 3.846, 11.349], [5.017, 7.252, 7.416], [9.203, 1.123, 13.581], [10.708, 0.778, 13.05], [9.304, 4.631, 8.093], [4.519, 5.859, 5.267], [5.155, 7.275, 5.79], [0.322, 10.137, 7.284], [5.951, 9.317, 12.628], [3.291, 7.355, 13.542], [6.736, 7.377, 5.406], [4.311, 5.383, 18.069], [4.384, 8.617, 5.369], [4.37, 9.854, 7.915], [2.75, 4.828, 13.571], [9.837, 3.638, 10.543], [0.444, 3.245, 11.672], [8.979, 3.137, 5.943], [6.749, 0.061, 15.52], [10.008, 3.449, 8.978], [0.993, 5.38, 17.763], [10.273, 3.846, 13.002], [4.566, 2.916, 20.843], [2.892, 6.852, 18.017], [9.809, 1.505, 20.358], [4.568, 1.544, 22.317], [2.819, 4.034, 20.541], [4.546, 7.822, 18.709], [1.067, 2.92, 20.838], [8.488, 8.788, 14.582], [6.283, 1.312, 18.384], [4.675, 3.583, 15.07], [6.315, 1.506, 20.357], [4.564, 6.804, 22.288], [4.635, 2.498, 18.87], [9.801, 3.121, 17.005], [8.066, 7.976, 18.513], [2.821, 9.291, 20.529], [6.197, 6.675, 18.104], [10.246, 7.141, 12.781], [8.067, 4.365, 22.361], [1.091, 2.678, 18.732], [4.563, 4.362, 22.363], [1.07, 8.174, 20.809], [6.315, 5.512, 21.927], [9.815, 4.031, 20.546], [1.182, 6.622, 14.993], [4.572, 9.6, 22.347], [9.819, 0.25, 21.935], [7.846, 3.956, 16.946], [6.314, 4.032, 20.551], [1.069, 4.364, 22.356], [8.069, 8.171, 20.813], [2.673, 2.273, 15.053], [1.066, 6.804, 22.281], [6.312, 6.759, 20.335], [4.73, 0.147, 17.752], [6.001, 2.055, 14.928], [6.324, 9.289, 20.532], [2.819, 6.764, 20.331], [4.337, 0.744, 14.851], [3.186, 9.809, 12.715], [8.064, 1.546, 22.318], [1.071, 9.602, 22.347], [1.068, 1.545, 22.308], [9.744, 6.652, 18.148], [4.571, 8.172, 20.811], [8.064, 6.804, 22.29], [7.758, 10.276, 13.323], [6.394, 2.507, 16.844], [9.561, 5.382, 16.246], [8.001, 5.497, 18.274], [9.811, 6.76, 20.332], [8.073, 9.601, 22.352], [8.02, 2.711, 18.711], [9.894, 0.094, 16.618], [1.049, 0.145, 18.633], [2.818, 5.512, 21.92], [6.082, 5.125, 16.608], [8.064, 2.918, 20.844], [9.853, 8.014, 16.625], [8.32, 4.076, 13.172], [9.816, 5.512, 21.922], [3.343, 3.266, 16.932], [6.378, 1.366, 13.049], [6.322, 0.25, 21.936], [2.822, 1.508, 20.356], [8.12, 9.308, 16.671], [9.819, 9.289, 20.53], [2.822, 0.25, 21.933], [7.944, 0.174, 18.17], [2.818, 1.78, 18.259], [4.715, 9.61, 16.153], [8.248, 5.783, 13.969], [6.212, 8.217, 16.651], [1.105, 9.552, 17.068], [2.309, 0.824, 16.521], [1.294, 3.709, 15.514], [9.651, 7.0, 14.62], [1.324, 1.175, 14.124], [3.544, 2.445, 12.888], [1.089, 7.893, 18.57], [7.67, 3.278, 14.877], [9.845, 1.434, 18.223], [2.983, 8.539, 16.654], [4.519, 0.653, 12.288]]}, "run_times": ["melt and quench of 2 cells with the learned potential PET-MAD, 64 runs (156 atoms): 1,876 to 5,556 s each on 4 vCPUs (AMD EPYC, Intel Xeon).", "r²SCAN relaxation, 128 runs (156 atoms): 100 to 693 s each on 16 vCPUs (AMD EPYC, Intel Xeon).", "HSE06 single point, 4 runs (156 atoms): 367 to 879 s each on 16 vCPUs (AMD EPYC, Intel Xeon)."]}